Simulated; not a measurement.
{"formula": "Sc6Pd5Au", "space_group": "Cmmm", "property": "plasma frequency and Fermi velocity", "method": {"name": "r²SCAN", "program": "The DFT code and BoltzTraP2 26.3.1", "known_error": "In our tests on 28 metals, its plasma frequencies missed the measured ones by 13% in the median and were mostly too high, most of all in the magnets Fe and FeSn, at 1.7 and 2.6 times the measured."}, "notes": ["BoltzTraP2 interpolated the bands from 15802 irreducible k-points. The sums over the Fermi surface are at 300 K, without spin–orbit coupling. The plasma frequency is Drude's, unscreened. All electrons are taken to have one mean free path λ, which isn't calculated. Correlations that make electrons heavier are left out."], "structure": {"cell": {"a": 4.68, "b": 14.043, "c": 6.623}, "sites": [["Sc", "4k", 0, 0, 0.2468], ["Sc", "8n", 0, 0.3319, 0.2483], ["Pd", "2b", 0.5, 0, 0], ["Pd", "4i", 0, 0.1654, 0], ["Pd", "4j", 0, 0.1697, 0.5], ["Au", "2c", 0.5, 0, 0.5]], "relaxed_in": "r²SCAN", "starting_structure": "a calculated one from the Alexandria database"}, "values": {"plasma_frequency_eV": 6.09, "rms_fermi_velocity_1e5_m_per_s": 6.42, "resistivity_times_mean_free_path_1e-16_ohm_m2": 8.74, "lowest_plasma_frequency_eV": 5.99, "highest_plasma_frequency_eV": 6.24, "resistivity_times_mean_free_path_along_best_axis_1e-16_ohm_m2": 8.38, "resistivity_times_mean_free_path_along_worst_axis_1e-16_ohm_m2": 8.98}, "ground_state": {"method": "r²SCAN", "program": "dft", "energy_above_hull_meV_per_atom": 4, "magnetic_order": "none"}, "notes_on_the_results": {"notes": ["The plasma frequency is 6.24 eV along a, 6.03 along b and 5.99 along c, with a root mean square of 6.09. On their own k-mesh, these sums have 0.62 states per eV and atom at the Fermi level.", "The resistivity times λ is 8.38 × 10⁻¹⁶ Ω m² along a, 8.89 along c and 8.98 along b, with a harmonic mean of 8.74."]}, "run_times": {"this_property": ["r²SCAN single point with band energies, 38 runs (12 atoms, 192 k-points): from 11 s (bands at 320 k-points) to 1.7 min (bands at 988 k-points) on 16 vCPUs, summing to 32 min.", "BoltzTraP2, band interpolation and Boltzmann transport, 5 runs (12 atoms, 9 bands): from 6 s (70 irreducible k-points) to 47 s (2,800 irreducible k-points) on 4 vCPUs (Intel Xeon), summing to 80 s.", "BoltzTraP2, band interpolation and Boltzmann transport, 2 runs (12 atoms, 9 bands): 3.0 min (7,476 irreducible k-points) and 17 min (15,802 irreducible k-points) on 32 vCPUs.", "Together these used 19 vCPU-hours."]}}